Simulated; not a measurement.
{"formula": "V4SiSe4S4", "space_group": "F-43m", "property": "electric field gradients and quadrupole couplings", "method": {"name": "r²SCAN", "program": "dft", "known_error": "In our tests on 74 crystals, none a known magnet or with a U, 83 quadrupole couplings lay typically 10% from the measured ones, but small ones can be far off, and in four salts with nearly degenerate d orbitals Fe's Mössbauer splittings were mostly 1.6 to 3 times too large."}, "notes": ["The gradients are for atoms at rest. Vzz is the tensor's principal value of largest size. A coupling is the size of eQVzz/h, for the isotope's tabulated quadrupole moment Q (Stone, IAEA, INDC(NDS)-0833, 2021).", "The gradients are those of the magnetic state, whose order, uneven filling of the orbitals or slight distortion can give a site a gradient or an asymmetry that the structure's symmetry forbids. Where it makes a site's atoms differ, the largest is given. An NQR line leaves out the hyperfine field of that order, which would split it.", "The remaining notes are on the crystal's structure and ground state.", "r²SCAN can choose the wrong magnetic order, or give one to a crystal that really has none."], "caution": "The crystal's structure or ground state is in some doubt; see the notes after the results.", "values": {"sites": {"V": {"Vzz_1e21_V_per_m2": -2.31, "asymmetry": 0.25, "Vzz_axis": "at 62° to its shortest bond (to S)", "isotope": "51V", "quadrupole_coupling_size_MHz": 2.91, "highest_NQR_line_MHz": 0.619}, "Si": {"Vzz_1e21_V_per_m2": 0.071, "asymmetry": 0.0}, "Se": {"Vzz_1e21_V_per_m2": 27.3, "asymmetry": 0.01}, "S": {"Vzz_1e21_V_per_m2": -2.96, "asymmetry": 0.13, "isotope": "33S", "quadrupole_coupling_size_MHz": 4.97, "highest_NQR_line_MHz": 2.49}}}, "structure": {"cell": {"a": 10.074}, "sites": [["V", "16e", 0.3971, 0.3971, 0.3971], ["Si", "4a", 0, 0, 0], ["Se", "16e", 0.1323, 0.1323, 0.1323], ["S", "16e", 0.6234, 0.6234, 0.6234]], "relaxed_in": "r²SCAN", "starting_structure": "a calculated one, made by putting other elements into a structure from the Materials Project or the Crystallography Open Database and relaxing it with the learned potential PET-OMat"}, "ground_state": {"method": "r²SCAN", "program": "dft", "energy_above_hull_meV_per_atom": 25, "magnetic_order": "antiferromagnetic", "kind_of_order_is_decided_in_this_method": false}, "notes_on_the_results": {"notes": ["By Löwdin's projections, V's d orbitals hold 3.79 electrons, and dxy + dx²−y² − (dxz + dyz)/2 − dz² is −0.16, with z along the axis of Vzz. These counts move charge from anions to cations, so they compare only between sites with like neighbours, and to about 0.03 electron. A positive imbalance makes Vzz more positive, but uneven p orbitals, which aren't counted, often outweigh it.", "The remaining notes are on the crystal's structure and ground state.", "The magnetic order is undecided, since the states that were compared may fill their orbitals differently.", "In its magnetic order, a distortion strains the crystal by up to 0.9% and shifts atoms by up to 0.02 Å, which is averaged out in the structure that is given.", "Calculated moments can open a gap as narrow as this crystal's in one that is really a metal, as r²SCAN's do in TaSe₂, though a real gap may also be wider."]}, "run_times": {"this_property": ["r²SCAN single point with electric field gradients (26 atoms, 72 k-points, spin-polarised): 81 s on 16 vCPUs (AMD EPYC).", "r²SCAN single point (26 atoms, 72 k-points, spin-polarised): 75 s on 16 vCPUs (AMD EPYC).", "Together these used 42 vCPU-minutes."]}}